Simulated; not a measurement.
{"formula": "Ca4Si2O7F2", "space_group": "P2_1/c", "property": "point defect", "of": {"defect": "Cl on O's site", "site": ["O", "4e", 0.3024, 0.5447, 0.8374]}, "method": {"name": "r²SCAN supercell at one k-point, searched from several starting structures in PBEsol, relaxed in VASP, given its energies by single points in our DFT code, corrected for its size, and set against HSE06's band edges", "program": "VASP 6.6.1 for the supercells' structures, with our DFT code for their energies, our DFT code for the band edges and the permittivity, and pydefect 0.10.1 for the correction", "known_error": "Twenty donors' levels were 0.15 eV from measured ones on average, but the seven deeper than 0.1 eV were 0.4 off and the worst 1.4; formation energies were 0.5 eV off for Schottky and Frenkel pairs, nearly all in halides, and a like calculation of neutral oxygen vacancies was 0.8 eV off. All those tests but the oxygen vacancies' had VASP's energies for the supercells, and not our DFT code's. The cells weren't relaxed again in our DFT code, which would usually change the energies only slightly. A capture's relaxation and emission peak are more sensitive to that."}, "notes": ["The remaining notes are on the crystal's structure and ground state.", "The gap in r²SCAN is typically 20 to 30% too narrow, by our tests."], "caution": "Some of these results are doubtful; see the notes after them.", "values": {"host_band_gap_eV": 6.45, "stable_charges": [1, -1], "transition_levels": [{"charges": "+1/-1", "above_valence_band_eV": 5.16, "below_conduction_band_eV": 1.29}], "formation_energy_with_fermi_level_at_valence_band_top_eV": {"+1": -2.41, "0": 3.03, "-1": 7.92}, "formation_energy_with_fermi_level_in_mid_gap_eV": 0.82, "growth_for_these_energies": {"favours_the_defect": "most", "chemical_potentials_from_elements_at_0_K_eV": {"Cl": -2.97, "O": -4.69}, "in_equilibrium_with": ["elemental Si", "solid CaSiO₃ from the Materials Project", "solid CaClF from the Materials Project", "solid Ca₃SiO₄Cl₂ from the Materials Project"]}, "capture_of_a_carrier": {"charge_before": -1, "captures": "hole", "zero_phonon_line_eV": 4.88, "relaxation_energy_eV": 1.64, "mean_phonon_energy_meV": 62, "huang_rhys_factor": 26.3, "classical_barrier_to_nonradiative_capture_eV": 1.6, "emission_peak_if_radiative_eV": 3.24, "emission_width_at_300_K_eV": 0.82}}, "structure": {"cell": {"a": 7.524, "b": 10.527, "c": 10.88, "beta": 109.5}, "sites": [["Ca", "4e", 0.0296, 0.0847, 0.3159], ["Ca", "4e", 0.1639, 0.6326, 0.586], ["Ca", "4e", 0.3298, 0.1351, 0.9239], ["Ca", "4e", 0.4703, 0.5964, 0.2007], ["Si", "4e", 0.227, 0.194, 0.6326], ["Si", "4e", 0.3477, 0.6918, 0.8778], ["O", "4e", 0.0887, 0.2358, 0.4904], ["O", "4e", 0.2184, 0.0467, 0.67], ["O", "4e", 0.2291, 0.2187, 0.2559], ["O", "4e", 0.2209, 0.7195, 0.2599], ["O", "4e", 0.3024, 0.5447, 0.8374], ["O", "4e", 0.3612, 0.7324, 0.0242], ["O", "4e", 0.4363, 0.2292, 0.6209], ["F", "4e", 0.0748, -0.0005, 0.8968], ["F", "4e", 0.4274, 0.505, 0.6003]], "relaxed_in": "r²SCAN", "starting_structure": "a measured one from the Crystallography Open Database"}, "ground_state": {"method": "r²SCAN", "program": "our DFT code", "energy_above_hull_meV_per_atom": 0, "magnetic_order": "none"}, "notes_on_the_results": {"notes": ["Charges from +1 to −1 were calculated, in a supercell of 120 atoms whose images lie 11.0 Å apart. There, at one mean-value k-point, away from Γ, VASP relaxed 13 defect structures with PBEsol, and then, with r²SCAN, the best at each charge that the defect held. A relaxation stops, often at its first step in the second functional, once it is predicted to gain under 4 meV more in the first or 8 meV in the second, and that gain is counted. One that runs out of steps may have up to 50 meV left. The size correction (after Kumagai and Oba) uses a static permittivity of 7.8 to 9.0 by axis. Of three sites it is on the one that is lowest at a charge of +1, by 0.57 and 1.86 eV in PBEsol. Its other charges were started only there, and on another site its levels may differ. Of the seven sites that O has, only three were calculated.", "Aligned by the mean electrostatic potential, HSE06's valence-band top lies 0.79 eV below r²SCAN's, and its conduction-band bottom 0.30 eV above r²SCAN's, whose gap is 5.36 eV with the supercell's settings. Unless it is said below, a deep level stays put while those edges move, so its depth changes by that edge's shift.", "The formation energies and levels are from single points in our DFT code with r²SCAN, at the same k-point, on the structures that VASP relaxed: the perfect cell's and the defect's at charges of +1, 0 and −1. The elements' energies are our DFT code's too, as the chemical potentials are. The structures, the spins, the orbitals that decide which states count and the relaxation that follows a capture are VASP's. So are r²SCAN's own gap and band edges above, and the energy by which the perfect crystal traps a carrier, which therefore compares only roughly with the energies here.", "The level (+1/−1) takes more than one electron at once (negative U), and there the charge 0 lies 0.28 eV higher.", "At a charge of +1, it has 1 Si at 2.13 Å and 3 Ca at 2.75 to 3.06 Å, where O had 1 Si at 1.61 Å and 2 Ca at 2.41 Å, and lies 0.9 Å off the site. At a charge of −1, it has 3 Ca at 2.64 to 2.73 Å, 3 Si at 2.74 to 3.05 Å and 7 O at 2.79 to 3.15 Å, where O had 1 Si at 1.61 Å, 2 Ca at 2.41 Å and 2 O at 2.76 to 2.91 Å, and lies 1.6 Å off the site.", "At a charge of −1 the defect can capture a hole from the valence-band top, which frees 4.88 eV. The atoms then move, by 3.1 amu^½ Å in mass-weighted distance, and give 1.64 eV to phonons, so the emission peaks at 3.24 eV. Of that relaxation, 0.43 eV is the correction for the cell's size, mostly for the ions' polarisation beyond it. The motion and its forces are only those within the cell. By the forces that set off that motion, the phonons' mean energy is 62 meV, and so the Huang–Rhys factor is 26. That makes the band 0.75 eV wide at half its height in the cold, and 0.82 eV at 300 K. The two states' parabolas cross 1.6 eV up, which is the classical barrier to capture without light. Any error in HSE06's gap passes into these energies. This capture is at the level (0/−1), 4.88 eV above the valence-band top and 1.57 eV below the conduction-band bottom. That isn't among the levels above, since the state at a charge of 0 misses being stable by 0.28 eV where it comes nearest. In that state, with one unpaired electron and 81% of the atoms' spin on one Si, one Cl and one O, it has 2 Si at 2.51 to 3.04 Å, 3 Ca at 2.68 to 2.80 Å and 5 O at 2.94 to 3.04 Å, where O had 1 Si at 1.61 Å, 2 Ca at 2.41 Å and 2 O at 2.76 to 2.91 Å, and lies 1.4 Å off the site. Stiff modes rule the phonons' mean energy, so the Huang–Rhys factor is a lower bound. The hole is taken from its band's edge, though by this method it first traps itself in this crystal, by 1.17 eV, which would lower the zero-phonon line by as much. In our tests in GaN, this method's emission peaks were 0.15 to 0.9 eV too low.", "Cl₂, F₂ and O₂ are taken as no richer than at 1000 K and 1 bar, and all else is at 0 K. With the Fermi level less than 2.41 eV above the valence-band top its energy is below zero, so it would form until it had pushed the Fermi level back. The supercell's shape and volume were held, and the strain around this Cl reaches its images, so the formation energies may be too high or too low.", "Only the nearest neighbours are listed, so longer bonds may be left out. HSE06 often makes so wide a gap too narrow, by a few tenths of an eV or, in the widest, by over 2 eV, so levels may lie further from one edge or both than is given, and one just inside the true gap may be missed. The edges' error also passes into the formation energies of charged states, and of those with a shallow or localised carrier."]}, "run_times": {"this_property": ["Our DFT code, r²SCAN single point (60 atoms, 20 k-points): 13 s on 16 vCPUs (AMD EPYC).", "Our DFT code, HSE06 single point with band energies (60 atoms, 6 k-points, bands at 1 k-point): 3.2 min on 32 vCPUs (AMD EPYC).", "Our DFT code, r²SCAN single point with band energies (60 atoms, 24 k-points, bands at 4 k-points): 23 s on 16 vCPUs (AMD EPYC).", "Our DFT code, r²SCAN DFPT Γ-point phonons, permittivity and Born charges with their ground state (60 atoms, 20 k-points, further k-points of its own for the field's response): 6.3 min on 16 vCPUs (AMD EPYC).", "pydefect, finite-size charge corrections, 13 runs: 2 to 3 s each on 4 vCPUs, summing to 28 s.", "Our DFT code, r²SCAN single point, 4 runs (120 atoms, 1 k-point): from 72 s to 3.0 min (spin-polarised) on 4 vCPUs (Intel Xeon), summing to 9.1 min.", "Its runs, timed or not, include those on the perfect crystal, and any on an element, but not those behind its hull of competing phases."]}}